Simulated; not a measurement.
{"formula": "CaLaGa3O7", "space_group": "Cmm2", "property": "Raman spectrum", "method": {"name": "harmonic modes at Γ, from force constants, Born charges and Raman tensors by perturbation theory in r²SCAN, with Placzek's formula for a powder's areas at 532 nm and 300 K, off resonance", "program": "The DFT code, with our own scripts for the modes, their symmetries and their areas", "known_error": "In our tests on 40 insulators, half of 110 measured Raman lines were met within 1.4%, and nine in ten within 7%; none of those crystals had an imaginary mode at Γ."}, "notes": ["Strongest means of largest area. Widths aren't calculated, and a narrow line may stand taller.", "A mode whose frequency is imaginary or zero has no Raman strength.", "Only a few kinds of bond are examined in naming a mode's motion, so it may also stretch others.", "A negative frequency is an imaginary one.", "Wavevectors q are in the reciprocal axes of the conventional cell.", "The remaining notes are on the crystal's structure and ground state.", "The gap in r²SCAN is typically 20 to 30% too narrow, by our tests."], "caution": "Some of these results are doubtful; see the notes after them.", "values": {"lines_allowed_by_symmetry": 69, "strongest_line_cm-1": null, "strongest_line_percent_of_area": null, "strongest_line_efficiency_1e-9_per_cm_per_sr": null, "total_efficiency_1e-9_per_cm_per_sr": null, "lines": [{"frequency_cm-1": -26, "symmetry": "A2", "area_percent_of_strongest": null, "kinetic_energy_and_motion": "Ca 45%, O 43%"}, {"frequency_cm-1": 58, "symmetry": "B1", "area_percent_of_strongest": null, "kinetic_energy_and_motion": "O 59%, Ga 25%, Ca 16%"}, {"frequency_cm-1": 63, "symmetry": "A2", "area_percent_of_strongest": null, "kinetic_energy_and_motion": "La 78%"}, {"frequency_cm-1": 67, "symmetry": "B2", "area_percent_of_strongest": null, "kinetic_energy_and_motion": "La 45%, O 33%, Ga 22%"}, {"frequency_cm-1": 99, "symmetry": "B2", "area_percent_of_strongest": null, "kinetic_energy_and_motion": "La 39%, Ga 24%, O 21%"}, {"frequency_cm-1": 104, "symmetry": "B1", "area_percent_of_strongest": null, "kinetic_energy_and_motion": "Ga 57%, O 20%, La 18%"}, {"frequency_cm-1": 114, "symmetry": "B2", "area_percent_of_strongest": null, "kinetic_energy_and_motion": "Ga 71%"}, {"frequency_cm-1": 116, "symmetry": "B1", "area_percent_of_strongest": null, "kinetic_energy_and_motion": "La 43%, Ga 35%, O 20%"}, {"frequency_cm-1": 122, "symmetry": "A1", "area_percent_of_strongest": null, "kinetic_energy_and_motion": "La 59%, Ca 28%"}, {"frequency_cm-1": 137, "symmetry": "A1", "area_percent_of_strongest": null, "kinetic_energy_and_motion": "Ga 36%, La 31%, O 27%"}, {"frequency_cm-1": 142, "symmetry": "A2", "area_percent_of_strongest": null, "kinetic_energy_and_motion": "Ga 48%, O 31%, Ca 15%"}, {"frequency_cm-1": 146, "symmetry": "B1", "area_percent_of_strongest": null, "kinetic_energy_and_motion": "Ca 61%, O 24%"}, {"frequency_cm-1": 146, "symmetry": "B2", "area_percent_of_strongest": null, "kinetic_energy_and_motion": "Ca 45%, O 23%, La 19%"}, {"frequency_cm-1": 157, "symmetry": "A2", "area_percent_of_strongest": null, "kinetic_energy_and_motion": "Ga 72%, O 26%"}, {"frequency_cm-1": 158, "symmetry": "A1", "area_percent_of_strongest": null, "kinetic_energy_and_motion": "Ga 65%, O 23%"}, {"frequency_cm-1": 165, "symmetry": "B1", "area_percent_of_strongest": null, "kinetic_energy_and_motion": "Ga 42%, O 29%, Ca 27%"}, {"frequency_cm-1": 165, "symmetry": "B2", "area_percent_of_strongest": null, "kinetic_energy_and_motion": "O 44%, Ga 32%, Ca 19%"}, {"frequency_cm-1": 169, "symmetry": "A1", "area_percent_of_strongest": null, "kinetic_energy_and_motion": "Ga 44%, La 25%, O 23%"}, {"frequency_cm-1": 170, "symmetry": "A2", "area_percent_of_strongest": null, "kinetic_energy_and_motion": "Ga 53%, O 25%, Ca 20%"}, {"frequency_cm-1": 179, "symmetry": "B2", "area_percent_of_strongest": null, "kinetic_energy_and_motion": "La 45%, O 31%, Ga 24%"}, {"frequency_cm-1": 195, "symmetry": "A1", "area_percent_of_strongest": null, "kinetic_energy_and_motion": "Ca 40%, Ga 23%, O 23%"}, {"frequency_cm-1": 207, "symmetry": "B1", "area_percent_of_strongest": null, "kinetic_energy_and_motion": "O 62%, Ga 37%"}, {"frequency_cm-1": 209, "symmetry": "A1", "area_percent_of_strongest": null, "kinetic_energy_and_motion": "O 48%, Ga 31%, La 20%"}, {"frequency_cm-1": 214, "symmetry": "A2", "area_percent_of_strongest": null, "kinetic_energy_and_motion": "O 78%, Ga 16%"}, {"frequency_cm-1": 214, "symmetry": "B1", "area_percent_of_strongest": null, "kinetic_energy_and_motion": "O 52%, Ga 30%, Ca 17%"}, {"frequency_cm-1": 221, "symmetry": "B2", "area_percent_of_strongest": null, "kinetic_energy_and_motion": "Ga 58%, O 39%"}, {"frequency_cm-1": 228, "symmetry": "A1", "area_percent_of_strongest": null, "kinetic_energy_and_motion": "Ga 73%, O 23%"}, {"frequency_cm-1": 230, "symmetry": "A2", "area_percent_of_strongest": null, "kinetic_energy_and_motion": "O 89%"}, {"frequency_cm-1": 230, "symmetry": "B1", "area_percent_of_strongest": null, "kinetic_energy_and_motion": "O 45%, Ga 42%"}, {"frequency_cm-1": 234, "symmetry": "B2", "area_percent_of_strongest": null, "kinetic_energy_and_motion": "O 83%, Ga 15%"}, {"frequency_cm-1": 235, "symmetry": "A1", "area_percent_of_strongest": null, "kinetic_energy_and_motion": "Ca 43%, O 29%, Ga 18%"}, {"frequency_cm-1": 241, "symmetry": "B1", "area_percent_of_strongest": null, "kinetic_energy_and_motion": "Ca 44%, O 34%, Ga 21%"}, {"frequency_cm-1": 252, "symmetry": "B2", "area_percent_of_strongest": null, "kinetic_energy_and_motion": "Ga 52%, O 47%"}, {"frequency_cm-1": 258, "symmetry": "A1", "area_percent_of_strongest": null, "kinetic_energy_and_motion": "O 62%, Ca 26%"}, {"frequency_cm-1": 270, "symmetry": "B1", "area_percent_of_strongest": null, "kinetic_energy_and_motion": "O 67%, Ga 29%"}, {"frequency_cm-1": 276, "symmetry": "B2", "area_percent_of_strongest": null, "kinetic_energy_and_motion": "O 73%, Ga 26%"}, {"frequency_cm-1": 284, "symmetry": "A2", "area_percent_of_strongest": null, "kinetic_energy_and_motion": "O 78%, Ga 20%"}, {"frequency_cm-1": 297, "symmetry": "A1", "area_percent_of_strongest": null, "kinetic_energy_and_motion": "O 73%, Ca 17%"}, {"frequency_cm-1": 301, "symmetry": "B1", "area_percent_of_strongest": null, "kinetic_energy_and_motion": "O 71%, Ga 21%"}, {"frequency_cm-1": 302, "symmetry": "A2", "area_percent_of_strongest": null, "kinetic_energy_and_motion": "O 72%, Ga 17%"}, {"frequency_cm-1": 311, "symmetry": "B2", "area_percent_of_strongest": null, "kinetic_energy_and_motion": "O 65%, Ga 26%"}, {"frequency_cm-1": 330, "symmetry": "A1", "area_percent_of_strongest": null, "kinetic_energy_and_motion": "O 72%, Ga 21%"}, {"frequency_cm-1": 399, "symmetry": "B1", "area_percent_of_strongest": null, "kinetic_energy_and_motion": "O 75%, Ga 24%"}, {"frequency_cm-1": 411, "symmetry": "B2", "area_percent_of_strongest": null, "kinetic_energy_and_motion": "O 88%"}, {"frequency_cm-1": 414, "symmetry": "A1", "area_percent_of_strongest": null, "kinetic_energy_and_motion": "O 87%"}, {"frequency_cm-1": 465, "symmetry": "A1", "area_percent_of_strongest": null, "kinetic_energy_and_motion": "O 79%, Ga 21%; stretches Ga–O"}, {"frequency_cm-1": 503, "symmetry": "B1", "area_percent_of_strongest": null, "kinetic_energy_and_motion": "O 83%, Ga 17%; stretches Ga–O"}, {"frequency_cm-1": 509, "symmetry": "B2", "area_percent_of_strongest": null, "kinetic_energy_and_motion": "O 79%, Ga 21%; stretches Ga–O"}, {"frequency_cm-1": 512, "symmetry": "A2", "area_percent_of_strongest": null, "kinetic_energy_and_motion": "O 85%, Ga 15%; stretches Ga–O"}, {"frequency_cm-1": 515, "symmetry": "A2", "area_percent_of_strongest": null, "kinetic_energy_and_motion": "O 81%, Ga 18%; stretches Ga–O"}, {"frequency_cm-1": 516, "symmetry": "A1", "area_percent_of_strongest": null, "kinetic_energy_and_motion": "O 76%, Ga 24%; stretches Ga–O"}, {"frequency_cm-1": 521, "symmetry": "B1", "area_percent_of_strongest": null, "kinetic_energy_and_motion": "O 79%, Ga 21%; stretches Ga–O"}, {"frequency_cm-1": 533, "symmetry": "B2", "area_percent_of_strongest": null, "kinetic_energy_and_motion": "O 78%, Ga 22%; stretches Ga–O"}, {"frequency_cm-1": 536, "symmetry": "A1", "area_percent_of_strongest": null, "kinetic_energy_and_motion": "O 81%, Ga 19%; stretches Ga–O"}, {"frequency_cm-1": 552, "symmetry": "A1", "area_percent_of_strongest": null, "kinetic_energy_and_motion": "O 75%, Ga 24%; stretches Ga–O"}, {"frequency_cm-1": 645, "symmetry": "B1", "area_percent_of_strongest": null, "kinetic_energy_and_motion": "O 88%; stretches Ga–O"}, {"frequency_cm-1": 648, "symmetry": "B2", "area_percent_of_strongest": null, "kinetic_energy_and_motion": "O 88%; stretches Ga–O"}, {"frequency_cm-1": 649, "symmetry": "B1", "area_percent_of_strongest": null, "kinetic_energy_and_motion": "O 87%; stretches Ga–O"}, {"frequency_cm-1": 660, "symmetry": "B2", "area_percent_of_strongest": null, "kinetic_energy_and_motion": "O 89%; stretches Ga–O"}, {"frequency_cm-1": 661, "symmetry": "A1", "area_percent_of_strongest": null, "kinetic_energy_and_motion": "O 89%; stretches Ga–O"}, {"frequency_cm-1": 673, "symmetry": "B1", "area_percent_of_strongest": null, "kinetic_energy_and_motion": "O 90%; stretches Ga–O"}, {"frequency_cm-1": 674, "symmetry": "A1", "area_percent_of_strongest": null, "kinetic_energy_and_motion": "O 92%; stretches Ga–O"}, {"frequency_cm-1": 677, "symmetry": "A2", "area_percent_of_strongest": null, "kinetic_energy_and_motion": "O 90%; stretches Ga–O"}, {"frequency_cm-1": 693, "symmetry": "B2", "area_percent_of_strongest": null, "kinetic_energy_and_motion": "O 90%; stretches Ga–O"}, {"frequency_cm-1": 745, "symmetry": "A1", "area_percent_of_strongest": null, "kinetic_energy_and_motion": "O 92%; stretches Ga–O"}, {"frequency_cm-1": 749, "symmetry": "A2", "area_percent_of_strongest": null, "kinetic_energy_and_motion": "O 94%; stretches Ga–O"}, {"frequency_cm-1": 770, "symmetry": "A1", "area_percent_of_strongest": null, "kinetic_energy_and_motion": "O 96%; stretches Ga–O"}, {"frequency_cm-1": 787, "symmetry": "B1", "area_percent_of_strongest": null, "kinetic_energy_and_motion": "O 93%; stretches Ga–O"}, {"frequency_cm-1": 798, "symmetry": "B2", "area_percent_of_strongest": null, "kinetic_energy_and_motion": "O 92%; stretches Ga–O"}], "optical_modes_by_where_symmetry_allows_them": {"Raman": "13A2", "Raman and infrared": "20A1 + 18B1 + 18B2"}, "mean_electronic_permittivity": 3.46}, "structure": {"cell": {"a": 11.117, "b": 11.372, "c": 5.267}, "sites": [["Ca", "4d", 0.1589, 0, 0], ["La", "4e", 0, 0.3357, 0.0256], ["Ga", "4c", 0.25, 0.25, 0.5288], ["Ga", "4d", 0.3514, 0, 0.5524], ["Ga", "4e", 0, 0.14, 0.4822], ["O", "2a", 0, 0, 0.3125], ["O", "2b", 0, 0.5, 0.7105], ["O", "4d", 0.3608, 0, 0.2108], ["O", "4e", 0, 0.1399, 0.8239], ["O", "8f", 0.124, 0.2179, 0.3166], ["O", "8f", 0.2139, 0.3756, 0.733]], "relaxed_in": "r²SCAN", "starting_structure": "a calculated one from the Materials Project"}, "ground_state": {"method": "r²SCAN", "program": "dft", "energy_above_hull_meV_per_atom": 2, "magnetic_order": "none"}, "notes_on_the_results": {"notes": ["By the unsettled areas, the line of largest area above 50 cm⁻¹, at 674 cm⁻¹ and of symmetry A1, has an efficiency of 42.4 × 10⁻⁹ per cm and steradian, and 14% of the area of all the transverse lines above 50 cm⁻¹. Together, they have 312 × 10⁻⁹ per cm and steradian.", "The line at 536 cm⁻¹ is 100% as strong as the strongest, so a small error could make them change places.", "No strongest line or area counts as a value, since the structure is unstable as calculated.", "In the vibration at 674 cm⁻¹, with the largest move of an atom taken as 0.1 Å, the first-order changes of length include −0.01 to +0.11 Å for Ga–O (1.80 to 1.86 Å long, and changing most at 1.80), −0.03 to 0.00 Å for Ca–O (2.41 to 2.55 Å long, and changing most at 2.55) and −0.05 to 0.00 Å for La–O (2.46 to 2.87 Å long, and changing most at 2.47).", "For the three strongest lines by the unsettled areas, the sites with at least 15% of the kinetic energy are: O4 (60%) and O3 (22%) in the A1 line at 674 cm⁻¹; O6 (67%) in the A1 line at 536 cm⁻¹; O2 (32%), O4 (31%) and Ga1 (17%) in the B2 line at 276 cm⁻¹. An element's sites are numbered in the structure's order.", "An imaginary frequency means that in r²SCAN the crystal would distort along that vibration. Moving the atoms along the vibration at 26i cm⁻¹ would lower the space group to P2.", "Polar modes are given at their transverse frequencies, with only the Raman area that is scattered within about 15 cm⁻¹ of those. Their longitudinal and oblique waves scatter at other frequencies, up to 807 cm⁻¹, and are left out of the lines, the total and the shares.", "Its harmonic spectrum, by frozen waves, has a mode of 30i cm⁻¹ at q = (1, 0, 1/2), so the crystal may distort at 0 K, and all of this is for the undistorted structure."]}, "run_times": {"this_property": ["r²SCAN DFPT Γ-point phonons, permittivity and Born charges with their ground state (24 atoms, 24 k-points, further k-points of its own for the field's response): 2.6 min on 4 vCPUs (AMD EPYC 9R45).", "r²SCAN DFPT Raman tensors and χ⁽²⁾ with their ground state (24 atoms, 12 k-points, 45-point k-mesh for the density and further k-points of its own for the field's response): 3.9 min on 16 vCPUs (Intel Xeon).", "Together these used 72 vCPU-minutes."]}}